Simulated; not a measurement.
{"formula": "Mg5RhPd6", "space_group": "Immm", "property": "optical response and colour of a metal", "method": {"name": "r²SCAN", "program": "dft", "known_error": "In our tests on 21 metals, its reflectance near 633 nm missed the measured one by 4 percentage points in the median, but by 19 to 28 in copper, TiN and AuAl₂, and in an earlier test by 38 in VN."}, "notes": ["The spectrum is that of independent particles, without local fields or spin–orbit coupling. The free electrons' damping isn't calculated, but taken as 0.1 eV. The transitions between bands are smeared by 0.1 eV, and their lifetimes, which would smooth peaks and dips, are left out.", "A reflectance is a flat surface's at normal incidence, and the colour is that of its mirror reflection in daylight. They and ε are means over polarisations. The film is free-standing and has that mean ε, and the sunlight is AM1.5G. The sphere is far smaller than the wavelength, and a value for a range is a mean over photon energy.", "The lowest plasmon is taken as the first energy at which ε₁ rises through zero with an ε₂ under 2, or under 5 if that zero is sharp."], "values": {"unscreened_plasma_energy_of_free_electrons_eV": 3.9, "least_unscreened_plasma_energy_over_polarisations_eV": 3.5, "polarisation_of_plasmon_and_onset": "along a", "lowest_plasmon_eV": null, "interband_onset_eV": null, "reflectance_percent": {"450 nm": 59, "550 nm": 65, "633 nm": 66, "650 nm": 66}, "permittivity_at_633_nm": {"ε1": -11, "ε2": 20}, "interband_ε2": {"0.5 eV": 83, "0.75 eV": 46, "1 eV": 45, "1.25 eV": 42, "1.5 eV": 30, "2 eV": 19, "3 eV": 9.0, "5 eV": 4.9}, "plasmonic_quality_−ε1/ε2_at_633_nm": 0.53, "colour_CIELAB": {"L*": 84, "a*": 0, "b*": 4, "C*": 4}, "sunlight_absorbed_by_an_opaque_piece_percent": 34, "daylight_through_a_10_nm_film_percent": 25, "width_of_hyperbolic_range_eV": 0.0, "absorption_of_a_small_sphere_in_water_um2_per_um3": {"400 to 700 nm": 19, "700 to 1350 nm": 4.0}, "mean_interband_ε2_from_800_to_2500_nm": 46}, "structure": {"cell": {"a": 4.226, "b": 6.987, "c": 12.502}, "sites": [["Mg", "2a", 0, 0, 0], ["Mg", "4i", 0, 0, 0.3514], ["Mg", "4j", 0.5, 0, 0.1731], ["Rh", "2d", 0.5, 0, 0.5], ["Pd", "4h", 0, 0.2696, 0.5], ["Pd", "8l", 0, 0.24, 0.1676]], "relaxed_in": "r²SCAN", "starting_structure": "a calculated one from the Alexandria database"}, "ground_state": {"method": "r²SCAN", "program": "dft", "energy_above_hull_meV_per_atom": 51, "magnetic_order": "none"}, "notes_on_the_results": {"notes": ["The free electrons' plasma energy is 3.90 eV (4.5 along a, 3.5 along b and 3.7 along c). The plasmon is given for light polarised along a, where the crystal conducts best. That polarisation's ε₁ first rises through zero at 7.09 eV, but with an ε₂ of 2.2 that is too damped to count as a plasmon. With such a loss a zero counts only if its width is under a fifth of its energy, and this one's width is 4.22 eV. That polarisation has no plasmon up to 24 eV.", "For light polarised along a, the ε₂ of the transitions between bands is already over 1 at 0.3 eV, the lowest energy that is looked at, so no onset is given.", "At 633 nm, depending on the polarisation, it reflects 63% along a, 70% along b and 65% along c, a contrast of 7 points.", "The absorption of a small sphere of it in water has no strong, clear peak between 0.5 and 5 eV, but rises to 96 μm² per μm³ by 5 eV. The sphere's plasmon needs ε₁ near −3.5 and a small ε₂.", "From 6.99 eV to 7.48 eV, ε₁ is negative for one polarisation and positive for another. But to count as hyperbolic it has to be larger in size than ε₂ in both, and no such range is 0.05 eV wide. Within that stretch it comes nearest at 7.29 eV, where ε is 0.14 + 2.2i along a, −0.16 + 2.2i along b and 0.17 + 2.3i along c."]}, "run_times": {"this_property": ["r²SCAN single point with independent-particle optics (12 atoms, 320 k-points, 160-point k-mesh for the optics, 181 bands, k·p interpolation between the k-points): 4.5 min on 4 vCPUs (Intel Xeon)."]}}